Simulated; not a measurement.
{"formula": "YVO4", "space_group": "I4_1/amd", "property": "point defect", "of": {"defect": "interstitial V"}, "method": {"name": "DD-RSH-CAM supercell at one k-point, with the atoms relaxed from where r²SCAN left them after a search in PBEsol, and corrected for its size, with r²SCAN's changes of energy in a larger supercell of 96 atoms", "program": "Our DFT code for the hybrid's energies, with VASP 6.6.1 for the search and the defect's orbitals, our DFT code for the band gap and the permittivities, and pydefect 0.10.1 for the correction", "known_error": "This sort of defect wasn't checked systematically, but donors' levels deeper than 0.1 eV were 0.4 eV from measured ones on average, and anion vacancies' 0.2 eV; those tests had no larger supercell and no relaxation in the hybrid. Those checks against measurement, and any on this hybrid's levels in the notes, took its energies from VASP, and weren't repeated with our DFT code's, which are used here."}, "notes": ["Charges from +5 to +1 were calculated, in a supercell of 48 atoms whose images lie 9.5 Å apart. There, at one mean-value k-point, away from Γ, VASP relaxed 34 defect structures with PBEsol, and then, with r²SCAN, the best at each charge that the defect held. A relaxation stops, often at its first step in the second functional, once it is predicted to gain under 4 meV more in the first or 8 meV in the second, and that gain is counted. One that runs out of steps may have up to 50 meV left. The size correction (after Kumagai and Oba) uses a static permittivity of 9.3 to 14.9 by axis.", "Where V has a partly filled d or f shell, its levels are less sure, since its starting structures and spins come from semilocal functionals, and a hybrid too can misplace such a shell.", "Only its likeliest places were calculated, so a lower one may have been missed. Only the nearest neighbours are listed, so longer bonds may be left out.", "The remaining notes are on the crystal's structure and ground state.", "In our tests on thirteen oxides of pentavalent V, the gap in r²SCAN was from 13% narrower than the measured one to 30% wider, and more often wider."], "caution": "Some of these results are doubtful; see the notes after them.", "values": {"host_band_gap_eV": 6.41, "stable_charges": [4, 3, 1, 0], "further_charges_may_be_stable": true, "transition_levels": [{"charges": "+4/+3", "above_valence_band_eV": 1.41, "below_conduction_band_eV": 5.0}, {"charges": "+3/+1", "above_valence_band_eV": 3.11, "below_conduction_band_eV": 3.3}, {"charges": "+1/0", "above_valence_band_eV": null, "below_conduction_band_eV": null}]}, "structure": {"origin_choice": 2, "cell": {"a": 7.129, "c": 6.284}, "sites": [["Y", "4a", 0, 0.75, 0.125], ["V", "4b", 0, 0.25, 0.375], ["O", "16h", 0, 0.066, 0.2014]], "relaxed_in": "r²SCAN", "starting_structure": "a measured one from the Crystallography Open Database"}, "ground_state": {"method": "r²SCAN", "program": "our DFT code", "energy_above_hull_meV_per_atom": 0, "magnetic_order": "none"}, "notes_on_the_results": {"notes": ["VASP then relaxed the perfect cell and five of the defect's structures in DD-RSH-CAM, on the same lattice. The perfect cell's atoms moved by up to 0.03 Å, which gained 0.94 eV, and the defect's structures were given the same moves beforehand. The valence-band top is the perfect cell's highest level, moved by r²SCAN's step from its k-point to the true top. The gap of 6.41 eV is DD-RSH-CAM's by our DFT code on r²SCAN's structure, plus the 0.30 eV by which relaxing widened it at the cell's k-point. DD-RSH-CAM's share of exact exchange falls from 100% at short range to 25% at long range, which is the inverse of the crystal's electronic permittivity, and is half way between at 0.3 Å. Where a band edge is made of d levels whose shell isn't full, DD-RSH-CAM's gap can be far too wide: by 1 to 3 eV in the monoxides from MnO to NiO (Liu et al., 2020, J. Phys.: Condens. Matter 32, 015502). In our tests it is 0.7 eV too wide in TiO₂, whose shell is empty, and in LiCoO₂, whose cobalt has no moment, it is 6.5 eV where HSE06 gives 4.2. Our DFT code then relaxed each of VASP's DD-RSH-CAM supercells further, with its own PAW files, starting from VASP's spins, and sought no other spin. The hybrid's structures, energies and forces, the potentials for its size corrections and the perfect cell's moves, gain and levels are all our DFT code's. VASP's runs give only the shapes and heights of the defect's orbitals, which decide whether a state counts, and the atoms' shares of the spin.", "With r²SCAN, VASP also relaxed the states that are stable or nearly so in a larger supercell, of 96 atoms whose images lie 11.9 Å apart, and corrected them likewise. That changed their energies by +0.28 eV at +5, +0.07 eV at +4, −0.04 eV at +3, −0.06 eV at +2 and 0.00 eV at +1. DD-RSH-CAM wasn't run in that cell, and its energies at those charges are given the same changes. A still larger cell might move a level by up to as much again, either way.", "As the Fermi level rises through the gap, the defect's charge goes from +4 to +3, then +1, then 0. (+4/+3) lies 1.41 eV above the valence-band top and 5.00 eV below the conduction-band bottom. (+3/+1) lies 3.11 eV above the valence-band top and 3.30 eV below the conduction-band bottom. It takes more than one electron at once (negative U), and there the charge +2 lies 0.32 eV higher. (+1/0) isn't settled: at a charge of 0, a further electron may well be held like the one before it, but this method can't show by how much. It isn't known whether the defect can turn negative.", "Counting from the valence-band top, the study from r²SCAN's energies, in HSE06's gap of 4.5 eV, has (+5/+4) at 0.18 eV; (+4/+3) at 0.96 eV; (+3/+2) at 2.10 eV; (+2/+1) at 3.36 eV; (+1/0) not settled. That puts (+5/+4) 4.32 eV, (+4/+3) 3.53 eV, (+3/+2) 2.39 eV and (+2/+1) 1.13 eV below HSE06's conduction-band bottom. That study's figures are by VASP.", "At a charge of +3, with two unpaired electrons and 96% of the atoms' spin on one V, it has 6 O at 1.93 to 2.14 Å. At a charge of +4, with one unpaired electron and 93% of the atoms' spin on one V, it has 6 O at 1.82 to 2.13 Å. At a charge of +1, with two unpaired electrons and 97% of the atoms' spin on three V, it has 6 O at 1.93 to 2.11 Å.", "The following capture's numbers are only for information, and aren't settled, since one of its two states isn't counted as stable. At a charge of +2 the defect can capture a hole from the valence-band top, which frees 3.43 eV. The atoms then move, and give 1.19 eV to phonons, so the emission peaks at 2.24 eV. Of that relaxation, 0.45 eV is the correction for the cell's size, mostly for the ions' polarisation beyond it. The motion and its forces are only those within the cell. By the forces that set off that motion, the phonons' mean energy is 72 meV, and so the Huang–Rhys factor is 17. That makes the band 0.69 eV wide at half its height in the cold, and 0.73 eV at 300 K. The two states' parabolas cross 1.1 eV up, which is the classical barrier to capture without light. Any error in DD-RSH-CAM's gap passes into these energies. This capture is at the level (+3/+2), 3.43 eV above the valence-band top and 2.98 eV below the conduction-band bottom. That isn't among the levels above, since the state at a charge of +2 misses being stable by 0.32 eV where it comes nearest. In that state, with three unpaired electrons and 91% of the atoms' spin on one V, it has 6 O at 2.03 to 2.15 Å. Stiff modes rule the phonons' mean energy, so the Huang–Rhys factor is a lower bound. This isn't the light of a transition within V's own d or f shells, which wasn't calculated. This hybrid's light wasn't checked against measurement.", "The remaining notes are on the crystal's structure and ground state.", "Only estimates put some other structures of this formula higher, so one may still be lower. They rest on stored DFT results in our DFT code's r²SCAN and our DFT code's r²SCAN+rVV10, shifted by a fit to the scale of our DFT code's r²SCAN. Only the shift depends on structures that a learned potential relaxed."]}, "run_times": {"this_property": ["Our DFT code, r²SCAN DFPT permittivity and Born charges with their ground state (12 atoms, 4×4×4 k-mesh, further k-points of its own for the field's response): 10 s on 4 vCPUs (Intel Xeon 6975P-C).", "Our DFT code, RPA@r²SCAN dielectric matrix at one q-point with its ground state (12 atoms, 4 k-points, 666 empty bands, 150 eV screening cutoff): 7 s on 16 vCPUs (AMD EPYC).", "Our DFT code, DD-RSH-CAM single point (12 atoms, 32 k-points): 12 s on 16 vCPUs (AMD EPYC).", "Our DFT code, DD-RSH-CAM's screened stand-in single point with band energies (12 atoms, 32 k-points, bands at 1 k-point): 15 s on 16 vCPUs (AMD EPYC).", "Our DFT code, r²SCAN single point (12 atoms, 4×4×4 k-mesh): 3 s on 4 vCPUs (Intel Xeon 6975P-C).", "Our DFT code, HSE06 single point with band energies (12 atoms, 32 k-points, bands at 1 k-point): 10 s on 16 vCPUs (AMD EPYC 9R45).", "Our DFT code, r²SCAN single point with band energies (12 atoms, 5×5×5 k-mesh, bands at 4 k-points): 7 s on 4 vCPUs (Intel Xeon 6975P-C).", "Our DFT code, r²SCAN DFPT Γ-point phonons, permittivity and Born charges with their ground state (12 atoms, 4×4×4 k-mesh, further k-points of its own for the field's response): 44 s on 4 vCPUs (Intel Xeon).", "pydefect, finite-size charge corrections, 57 runs: 2 to 4 s each on 4 vCPUs, summing to 2.2 min.", "Our DFT code, DD-RSH-CAM single point of a supercell, 2 runs (1 k-point): 4.2 min (49 atoms, spin-polarised) and 4.7 min (48 atoms) on 4 vCPUs (Intel Xeon).", "Our DFT code, DD-RSH-CAM further relaxation of a supercell's atoms, 6 runs (1 k-point): from 5.8 min (49 atoms, 5 steps) to 24 min (49 atoms, spin-polarised, 5 steps) on 4 vCPUs (Intel Xeon), summing to 89 min.", "Its runs, timed or not, include those on the perfect crystal, and the semilocal search for the defect's structures."]}}